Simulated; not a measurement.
{"formula": "TaVF6", "space_group": "R-3m", "property": "infrared spectrum", "method": {"name": "r²SCAN+U (U = 1 eV on V), from the harmonic vibrations at Γ and the Born charges, with those charges from Berry phases, and with the electronic permittivity in HSE06", "program": "dft", "known_error": "In our tests of r²SCAN on 200 measured infrared and Raman lines of 41 crystals, half of the frequencies were within 1.6% and nine in ten within 7%, soft ones worst, but no intensity was compared with a measurement; none of those tests was on a magnet."}, "notes": ["In our tests HSE06's electronic permittivity was 5% below the measured one in MnO, and 7 to 25% below PBEsol+U's in four oxides.", "By symmetry, the optical modes are 2A1g + 3Eg, seen in Raman spectra alone; 3A2u + 4Eu, seen in infrared spectra alone; and A1u + A2g, seen in neither.", "Only a few kinds of bond are examined in naming a mode's motion, so it may also stretch others.", "The lines are at their harmonic, transverse frequencies, and a negative one is imaginary. Stability away from Γ wasn't calculated. Intensities are areas, averaged over directions and for a mole of the formula as it's written. A relative one has the largest as 100, and is null where symmetry forbids the line. Brackets give the direction of the field that is absorbed. Only the main shares of the kinetic energy are given.", "The values leave out spin–orbit coupling.", "The remaining notes are on the crystal's structure and ground state.", "With spin–orbit coupling a gap in r²SCAN+U is usually too narrow, so it needn't be nearer the real one than the gap without.", "The magnetic orders were compared without spin–orbit coupling, which is strong on Ta, and can change which is lowest.", "r²SCAN+U can choose the wrong magnetic order, or give one to a crystal that really has none."], "caution": "The crystal's structure or ground state is in some doubt; see the notes after the results.", "structure": {"cell": {"a": 5.892, "c": 13.105}, "sites": [["Ta", "3a", 0, 0, 0], ["V", "3b", 0, 0, 0.5], ["F", "18h", 0.1664, 0.8336, 0.5896]], "relaxed_in": "r²SCAN+U (U = 1 eV on V)", "starting_structure": "a calculated one from the Alexandria database"}, "values": {"infrared_active_lines": 7, "strongest_line_cm-1": null, "as_calculated_for_the_unstable_structure": {"strongest_line_cm-1": 538, "its_intensity_km_per_mol": 1586, "total_intensity_km_per_mol": 2700, "highest_polar_longitudinal_frequency_cm-1": 657, "lines": [{"frequency_cm-1": -30, "symmetry": "Eg", "relative_intensity": null, "raman_active": true, "kinetic_energy": "F 100%"}, {"frequency_cm-1": -21, "symmetry": "A2g", "relative_intensity": null, "raman_active": false, "kinetic_energy": "F 100%"}, {"frequency_cm-1": 136, "symmetry": "Eu (⊥ c)", "relative_intensity": 3, "raman_active": false, "kinetic_energy": "F 95%"}, {"frequency_cm-1": 171, "symmetry": "A2u (∥ c)", "relative_intensity": 3, "raman_active": false, "kinetic_energy": "F 71%, Ta 29%"}, {"frequency_cm-1": 197, "symmetry": "A1u", "relative_intensity": null, "raman_active": false, "kinetic_energy": "F 100%"}, {"frequency_cm-1": 213, "symmetry": "A1g", "relative_intensity": null, "raman_active": true, "kinetic_energy": "F 100%"}, {"frequency_cm-1": 240, "symmetry": "Eg", "relative_intensity": null, "raman_active": true, "kinetic_energy": "F 100%"}, {"frequency_cm-1": 248, "symmetry": "Eu (⊥ c)", "relative_intensity": 13, "raman_active": false, "kinetic_energy": "F 83%"}, {"frequency_cm-1": 281, "symmetry": "A2u (∥ c)", "relative_intensity": 1, "raman_active": false, "kinetic_energy": "V 81%"}, {"frequency_cm-1": 298, "symmetry": "Eu (⊥ c)", "relative_intensity": 0, "raman_active": false, "kinetic_energy": "V 75%, Ta 23%"}, {"frequency_cm-1": 483, "symmetry": "Eg", "relative_intensity": null, "raman_active": true, "kinetic_energy": "F 100%", "motion": "stretches Ta–F and V–F"}, {"frequency_cm-1": 504, "symmetry": "A2u (∥ c)", "relative_intensity": 48, "raman_active": false, "kinetic_energy": "F 90%", "motion": "stretches Ta–F and V–F"}, {"frequency_cm-1": 538, "symmetry": "Eu (⊥ c)", "relative_intensity": 100, "raman_active": false, "kinetic_energy": "F 88%", "motion": "stretches Ta–F and V–F"}, {"frequency_cm-1": 662, "symmetry": "A1g", "relative_intensity": null, "raman_active": true, "kinetic_energy": "F 100%", "motion": "stretches Ta–F and V–F"}]}}, "ground_state": {"method": "r²SCAN+U", "program": "dft", "energy_above_hull_meV_per_atom": 82, "magnetic_order": "ferrimagnetic"}, "notes_on_the_results": {"notes": ["No line or strength counts as a value, since the structure is unstable.", "The Born charges, as means over directions and each element's atoms, are 4.67 for Ta, 2.27 for V and −1.16 for F. A line's dipole needn't follow from the mean Born charges, since their principal values run from −2.48 to −0.42 for F.", "An imaginary frequency means that in r²SCAN+U the crystal would distort along that vibration. Moving the atoms along the vibration at 30i cm⁻¹ would lower the space group to C2/m, or further, depending on how its components are combined.", "The remaining notes are on the crystal's structure and ground state.", "Another structure of this formula, one built by analogy with a form of NbVF₆, in space group P-1, lies 7 meV per atom below the crystal.", "The crystal has moments on Ta, which has no U, and in our tests on such compounds the gap in r²SCAN+U was typically a third of HSE06's."]}, "run_times": {"this_property": ["r²SCAN+U finite-difference Γ-point phonons with their ground state (8 atoms, 243 k-points, spin-polarised): 76 s on 16 vCPUs (Intel Xeon).", "r²SCAN+U single point with Berry-phase polarisation (8 atoms, 7×7×7 k-mesh, spin-polarised): 9 s on 4 vCPUs (AMD EPYC).", "r²SCAN+U single point with Berry-phase polarisation, 6 runs (8 atoms, 7×7×7 k-mesh, spin-polarised): 10 to 19 s each on 16 vCPUs (AMD EPYC), summing to 88 s.", "HSE06 single point (8 atoms, 4×4×4 k-mesh, spin-polarised): 16 s on 16 vCPUs (Intel Xeon).", "HSE06 DFPT permittivity and Born charges with their ground state (8 atoms, 4×4×4 k-mesh, further k-points of its own for the field's response, spin-polarised): 80 s on 32 vCPUs (AMD EPYC).", "Together these used 91 vCPU-minutes."]}}